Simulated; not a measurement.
{"formula": "K2CuSi4O10", "space_group": "P2_1/m", "property": "refractive index and optical absorption", "method": {"name": "r²SCAN by independent particles, moved to HSE06's gap, without excitons, local fields, phonons or spin–orbit coupling", "program": "dft", "known_error": "We have no test on magnets, and in our tests on 54 other crystals with direct gaps over 1.2 eV, it missed the refractive index measured below the gap by 3% on average."}, "notes": ["The onsets share the error of HSE06's gap. In our tests on nine magnetic oxides of copper, HSE06's gap was always wider than the measured one, by 1.4 eV on average.", "Coordinates of k are in the reciprocal axes of the conventional cell.", "The remaining notes are on the crystal's structure and ground state.", "r²SCAN can choose the wrong magnetic order, or give one to a crystal that really has none."], "caution": "Some of these results are doubtful; see the notes after them.", "values": {"refractive_index_at_long_wavelengths": 1.53, "electronic_permittivity": 2.35, "refractive_index_at_589_nm": 1.54, "refractive_index_at_589_nm_by_polarisation": {"along b": 1.52, "at 46° from a": 1.55, "at 25° from c": 1.56}, "birefringence_at_long_wavelengths": 0.04, "birefringence_at_589_nm": 0.044, "abbe_number": 70, "onset_of_direct_absorption_at_1_per_μm_eV": 4.65, "onset_above_band_gap_eV": 0.01, "onset_of_direct_absorption_at_10_per_μm_eV": 6.06, "direct_absorption_at_589_nm_per_μm": 0, "efficiency_of_an_ideal_solar_cell_0.5_μm_thick_by_direct_absorption_percent": 0.0}, "structure": {"cell": {"a": 11.042, "b": 8.249, "c": 11.295, "beta": 110.99}, "sites": [["K", "2e", 0.0226, 0.25, 0.4567], ["K", "2e", 0.4175, 0.25, 0.4129], ["K", "2e", 0.5366, 0.25, 0.0298], ["K", "2e", 0.9432, 0.25, 0.058], ["Cu", "4f", 0.2111, 0.5042, 0.7867], ["Si", "4f", 0.0963, 0.5561, 0.2616], ["Si", "4f", 0.2472, 0.059, 0.0875], ["Si", "4f", 0.2728, 0.5579, 0.5359], ["Si", "4f", 0.4866, 0.0655, 0.7507], ["O", "2e", 0.2062, 0.25, 0.0638], ["O", "2e", 0.5439, 0.25, 0.7681], ["O", "2e", 0.6909, 0.25, 0.4616], ["O", "2e", 0.9217, 0.25, 0.7264], ["O", "4f", 0.0298, 0.5429, 0.7504], ["O", "4f", 0.1403, 0.523, 0.1398], ["O", "4f", 0.1751, 0.5139, 0.605], ["O", "4f", 0.2188, 0.0031, 0.3881], ["O", "4f", 0.2501, 0.5341, 0.9668], ["O", "4f", 0.388, 0.0561, 0.2048], ["O", "4f", 0.3944, 0.0308, 0.8276], ["O", "4f", 0.4146, 0.0328, 0.5977]], "relaxed_in": "r²SCAN", "starting_structure": "a measured one from the Crystallography Open Database"}, "ground_state": {"method": "r²SCAN", "program": "dft", "energy_above_hull_meV_per_atom": 0, "magnetic_order": "antiferromagnetic", "kind_of_order_is_decided_in_this_method": false}, "notes_on_the_results": {"notes": ["Every transition is moved up by 2.47 eV, which makes the least direct gap 4.65 eV, as in HSE06. That is also its band gap, to within 0.02 eV.", "The transition across r²SCAN's least direct gap, at the zone-boundary point k = (0.5, 0, −0.5), is forbidden or nearly so: its Kane energy 2|p|²/m is under 0.01 eV. No transition at that point up to 3.0 eV higher has a mean Kane energy of 1 eV.", "Some polarisation reaches 1 per μm at 4.65 eV, but from 4.72 to 5.19 eV none does, and only at 7.16 eV do they all. The first polarisation lies at 33° from c and the last along b, 90° apart. In between, the strongest absorption falls back to 0.00 per μm, at 4.85 eV.", "Up to 12 eV, the mean ε₂, smoothed by 0.1 eV, has peaks of 0.61 at 6.1 eV and 0.80 at 9.0 eV.", "The shift exceeds the gap that it corrects, so the strength of the absorption near the edge is uncertain. Where that absorption is strong, the index is uncertain too, even at long wavelengths. In a magnet one shift for all transitions is crude, and those within an ion's own shell, which colour many such crystals, are missing.", "A weaker band lies below the main absorption, and the onset at 1 per μm may be either's.", "The remaining notes are on the crystal's structure and ground state.", "The magnetic order is undecided, since the lowest states are too close to rank with confidence.", "The gap depends on the order: in r²SCAN and on the same k-points, another state, with a net moment of 0.5 μB per formula unit, has a gap that is 0.10 eV narrower.", "Without a U, the gap in r²SCAN of a compound with moments on an open d shell can be several times too narrow."]}, "run_times": {"this_property": ["HSE06 single point with band energies (68 atoms, 8 k-points, bands at 5 k-points, spin-polarised): 1.8 min on 32 vCPUs (AMD EPYC).", "r²SCAN single point with independent-particle optics (68 atoms, 48 k-points, 430 bands, k·p interpolation between the k-points, spin-polarised): 6.4 min on 16 vCPUs (AMD EPYC).", "r²SCAN single point with independent-particle optics (68 atoms, 48 k-points, 1 k-point for the optics, 96 empty bands, spin-polarised): 6.8 min on 16 vCPUs (AMD EPYC).", "Together these used 4.5 vCPU-hours."]}}